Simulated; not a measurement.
{"formula": "Ba(AsF6)2", "space_group": "P1", "property": "point defect", "of": {"defect": "Si on As's site", "site": ["As", "1a", 0.9002, 0.6747, 0.7371]}, "method": {"name": "DD-RSH-CAM supercell at one k-point, with the atoms held where r²SCAN+rVV10 left them after a search in PBEsol, and corrected for its size", "program": "VASP 6.6.1, with our DFT code for the band gap and the permittivities, and pydefect 0.10.1 for the correction", "known_error": "Four deep acceptors' levels were 0.4 to 1.2 eV deeper than measured."}, "notes": ["Charges from +1 to −1 were calculated, in a supercell of 60 atoms whose images lie 9.8 Å apart. There, at one mean-value k-point, away from Γ, VASP relaxed eleven defect structures with PBEsol, and then, with r²SCAN+rVV10, the best at each charge that the defect held. A relaxation stops, often at its first step in the second functional, once it is predicted to gain under 4 meV more in the first or 8 meV in the second, and that gain is counted. One that runs out of steps may have up to 50 meV left. The size correction (after Kumagai and Oba) uses a static permittivity of 3.8 to 4.9 by axis. Of two sites it is on the one that is lowest at a charge of −1, by 0.03 eV in PBEsol. Its other charges were started only there, and on another site its levels may differ.", "Only the nearest neighbours are listed, so longer bonds may be left out.", "In our tests on seven alkali halides, DD-RSH-CAM's gap was within 0.45 eV of the measured one in five, and 0.8 and 1.3 eV too wide in the two fluorides. So this gap may be too wide, and levels may lie nearer one edge or both than is given.", "The remaining notes are on the crystal's structure and ground state.", "The gap of a halide in r²SCAN+rVV10 is typically 25 to 35% too narrow, by our tests."], "caution": "Some of these results are doubtful; see the notes after them.", "structure": {"cell": {"a": 4.907, "b": 5.307, "c": 9.556, "alpha": 76.6, "beta": 74.54, "gamma": 62.52}, "sites": [["Ba", "1a", 0, 0, 0], ["As", "1a", 0.4859, 0.5433, 0.2646], ["As", "1a", 0.9002, 0.6747, 0.7371], ["F", "1a", 0.0508, 0.512, 0.9065], ["F", "1a", 0.1001, 0.8836, 0.7138], ["F", "1a", 0.0845, 0.7476, 0.2861], ["F", "1a", 0.2105, 0.407, 0.652], ["F", "1a", 0.4546, 0.4612, 0.0965], ["F", "1a", 0.4509, 0.2412, 0.3538], ["F", "1a", 0.5191, 0.8523, 0.1496], ["F", "1a", 0.5228, 0.6446, 0.4104], ["F", "1a", 0.5892, 0.9331, 0.8489], ["F", "1a", 0.6913, 0.4653, 0.7942], ["F", "1a", 0.7356, 0.8453, 0.5885], ["F", "1a", 0.8889, 0.3548, 0.2093]], "relaxed_in": "r²SCAN+rVV10", "starting_structure": "a guess, made by putting other elements into another crystal's structure, and relaxing or resizing it with learned potentials"}, "values": {"host_band_gap_eV": 13.07, "stable_charges": [0, -1], "further_charges_may_be_stable": true, "transition_levels": [{"charges": "0/-1", "above_valence_band_eV": 5.67, "below_conduction_band_eV": 7.39}]}, "ground_state": {"method": "r²SCAN+rVV10", "program": "our DFT code", "energy_above_hull_meV_per_atom": 0, "magnetic_order": "none"}, "notes_on_the_results": {"notes": ["VASP then ran DD-RSH-CAM on three of the defect's structures and on the perfect cell, with the atoms held. Those are the states that were stable in r²SCAN or might become so, and the hybrid hasn't tested any other charge. The valence-band top is the perfect cell's highest level, moved by r²SCAN's step from its k-point to the true top, and the gap of 13.1 eV is DD-RSH-CAM's by our DFT code. DD-RSH-CAM's share of exact exchange falls from 100% at short range to 49% at long range, which is the inverse of the crystal's electronic permittivity, and is half way between at 0.3 Å.", "As the Fermi level rises through the gap, the defect's charge goes from 0 to −1. (0/−1) lies 5.67 eV above the valence-band top and 7.39 eV below the conduction-band bottom. No positive state was found to be stable in the gap (but no starting structure put a second hole into the first one's distortion).", "Counting from the valence-band top, the study from r²SCAN+rVV10's energies, in HSE06's gap of 8.1 eV, has (0/−1) at 4.38 eV. That puts (0/−1) 3.67 eV below HSE06's conduction-band bottom. That study's energy at a charge of 0 isn't plain r²SCAN's, whose self-interaction tends to spread a carrier. The trapped hole's energy is taken from its orbital, as calculated in the same structure without that carrier.", "At a charge of −1, it has 6 F at 1.60 to 1.82 Å, where As had 6 F at 1.68 to 1.82 Å, and lies 0.3 Å off the site. At a charge of 0, with one unpaired electron and 97% of the atoms' spin on two F, it has 6 F at 1.66 to 1.72 Å, where As had 6 F at 1.68 to 1.82 Å.", "At a charge of 0, DD-RSH-CAM leaves a force of 1.5 eV/Å, net of any in the perfect cell, on an atom, so that state might gain up to some tenths of an eV by relaxing. With self-interaction taken out, the study in r²SCAN traps a hole 4.38 eV from the valence-band top, at a charge of 0. Methods can differ by half an eV or more on such a carrier, even on one structure."]}, "run_times": {"this_property": ["Our DFT code, r²SCAN DFPT permittivity and Born charges with their ground state (15 atoms, 60 k-points, further k-points of its own for the field's response): 15 s on 16 vCPUs (AMD EPYC).", "Our DFT code, RPA@r²SCAN dielectric matrix at one q-point with its ground state (15 atoms, 4 k-points, 881 empty bands, 150 eV screening cutoff): 49 s on 16 vCPUs (AMD EPYC).", "Our DFT code, DD-RSH-CAM single point (15 atoms, 24 k-points): 90 s on 16 vCPUs (Intel Xeon).", "Our DFT code, DD-RSH-CAM's screened stand-in single point with band energies (15 atoms, 24 k-points, bands at 2 k-points): 3.3 min on 16 vCPUs (Intel Xeon).", "Our DFT code, r²SCAN single point (15 atoms, 60 k-points): 22 s on 4 vCPUs (AMD EPYC).", "Our DFT code, r²SCAN single point (15 atoms, 192 k-points): 12 s on 16 vCPUs (AMD EPYC).", "Our DFT code, r²SCAN single point with band energies, 2 runs (15 atoms, 60 k-points): 9 s (bands at 52 k-points) and 17 s (bands at 176 k-points) on 16 vCPUs (AMD EPYC).", "Our DFT code, HSE06 single point with band energies (15 atoms, 24 k-points, bands at 2 k-points): 84 s on 16 vCPUs (AMD EPYC).", "Our DFT code, r²SCAN single point with band energies (15 atoms, 96 k-points, bands at 4 k-points): 11 s on 16 vCPUs (AMD EPYC).", "Our DFT code, r²SCAN DFPT Γ-point phonons, permittivity and Born charges with their ground state (15 atoms, 60 k-points, further k-points of its own for the field's response): 45 s on 16 vCPUs (AMD EPYC).", "pydefect, finite-size charge corrections, 21 runs: 2 to 3 s each on 4 vCPUs, summing to 46 s.", "Its runs, timed or not, include those on the perfect crystal, and the semilocal search for the defect's structures."]}}